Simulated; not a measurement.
{"formula": "Hf3V8In", "space_group": "R3m", "property": "plasma frequency and Fermi velocity", "method": {"name": "r²SCAN", "program": "The DFT code and BoltzTraP2 26.3.1", "known_error": "In our tests on 28 metals, its plasma frequencies missed the measured ones by 13% in the median and were mostly too high, most of all in the magnets Fe and FeSn, at 1.7 and 2.6 times the measured."}, "notes": ["BoltzTraP2 interpolated the bands from 775 irreducible k-points. The sums over the Fermi surface are at 300 K, without spin–orbit coupling, averaged over magnetic domains. The plasma frequency is Drude's, unscreened. All electrons are taken to have one mean free path λ, which isn't calculated. Correlations that make electrons heavier are left out.", "These are the figures of the magnetic order that is given, and can change much with that order.", "The remaining notes are on the crystal's structure and ground state.", "r²SCAN can give a metal moments that are too large, or that the real one lacks, and can choose the wrong order."], "caution": "The crystal's structure or ground state is in some doubt; see the notes after the results.", "values": {"plasma_frequency_eV": 2.31, "rms_fermi_velocity_1e5_m_per_s": 1.94, "resistivity_times_mean_free_path_1e-16_ohm_m2": 20.4, "lowest_plasma_frequency_eV": 2.09, "highest_plasma_frequency_eV": 2.41, "resistivity_times_mean_free_path_along_best_axis_1e-16_ohm_m2": 19.0, "resistivity_times_mean_free_path_along_worst_axis_1e-16_ohm_m2": 23.8, "spin_polarisation_of_current_percent": 0}, "structure": {"cell": {"a": 5.213, "c": 25.399}, "sites": [["Hf", "3a", 0, 0, 0], ["Hf", "3a", 0, 0, 0.1231], ["Hf", "3a", 0, 0, 0.4978], ["V", "3a", 0, 0, 0.3127], ["V", "3a", 0, 0, 0.8091], ["V", "9b", 0.1619, 0.8381, 0.3954], ["V", "9b", 0.1654, 0.8346, 0.8926], ["In", "3a", 0, 0, 0.6238]], "relaxed_in": "r²SCAN", "starting_structure": "a calculated one from the Alexandria database"}, "ground_state": {"method": "r²SCAN", "program": "dft", "energy_above_hull_meV_per_atom": 52, "magnetic_order": "ferrimagnetic"}, "notes_on_the_results": {"notes": ["The plasma frequency is 2.41 eV in the ab plane and 2.09 along c, with a root mean square of 2.31.", "The resistivity times λ is 19.0 × 10⁻¹⁶ Ω m² in the ab plane and 23.8 along c, with a harmonic mean of 20.4.", "The mean plasma frequency is 1.63 eV for the majority spin and 1.63 eV for the minority spin, which add in squares. In these sums the two spins have 0.41 and 0.50 states per eV and atom, with root-mean-square velocities of 2.04 and 1.84 × 10⁵ m/s. With one relaxation time, the current's spin polarisation is 0%.", "The remaining notes are on the crystal's structure and ground state.", "In its magnetic order, a distortion shifts atoms by up to 0.04 Å, which is averaged out in the structure that is given."]}, "run_times": {"this_property": ["r²SCAN single point with band energies, 6 runs (12 atoms, 500 k-points, spin-polarised): from 49 s (bands at 115 k-points) to 3.2 min (bands at 295 k-points) on 16 vCPUs, summing to 11 min.", "BoltzTraP2, band interpolation and Boltzmann transport, 3 runs (12 atoms, 22 bands): from 5 s (115 irreducible k-points) to 8 s (775 irreducible k-points) on 4 vCPUs (Intel Xeon), summing to 19 s.", "Together these used 2.9 vCPU-hours."]}}